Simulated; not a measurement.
{"formula": "Sn2S3", "space_group": "Pnma", "property": "doping limits", "method": {"name": "r²SCAN+rVV10 supercells of the charged native defects, at one k-point, corrected for their size, and set against HSE06's band edges, with the energies of some that come near setting a limit from a larger supercell of 120 atoms", "program": "VASP 6.6.1, with our DFT code for the band edges and the permittivity, and pydefect 0.10.1 for the correction", "known_error": "Where two crystals' limits differed by 0.75 eV or more, the one with the lower value had reached the higher measured carrier density in 26 of 26 p-type pairs, mostly against three oxides, and 36 of 47 n-type ones, and in wide gaps the limits can be too hopeful by 0.7 eV or more."}, "notes": ["A limit is the Fermi level at which the first of these native defects costs nothing, and says nothing of whether a dopant dissolves or is shallow."], "caution": "The crystal's structure or ground state is in some doubt; see the notes after the results.", "values": {"host_band_gap_eV": 1.24, "p_type_limit_above_valence_band_eV": -0.06, "n_type_limit_below_conduction_band_eV": -0.08, "growth_for_these_limits": "the best for each doping"}, "structure": {"cell": {"a": 8.974, "b": 3.758, "c": 14.084}, "sites": [["Sn", "4c", 0.0213, 0.25, 0.1682], ["Sn", "4c", 0.163, 0.25, 0.5517], ["S", "4c", 0.0199, 0.25, 0.3935], ["S", "4c", 0.1633, 0.25, 0.996], ["S", "4c", 0.2844, 0.25, 0.7122]], "relaxed_in": "r²SCAN+rVV10", "starting_structure": "a measured one from the Crystallography Open Database"}, "ground_state": {"method": "r²SCAN+rVV10", "program": "our DFT code", "energy_above_hull_meV_per_atom": 0, "magnetic_order": "none"}, "notes_on_the_results": {"notes": ["The limits are from vacancies of Sn and S; interstitial Sn and S; the antisites Sn on S and S on Sn. Net charges are in brackets, with any spin. The elements' usual charges are no guide here, so each is taken with its electrons paired at growing charges of both signs, up to one that is too great for it, and beyond 4 only as far as its ions' full charges lead. Unpaired electrons are tried where one of those states has a level for them. A listed state needn't be the defect's stable one anywhere in the gap, and at a high charge may include carriers that the host traps beside it. A defect that rebuilds its bonds in a way that wasn't calculated may cost less, which would make a limit too hopeful. The supercell has 60 atoms, and its images lie 9.7 Å apart. There, at one mean-value k-point, away from Γ, VASP relaxed 218 defect structures with PBEsol, and then, with r²SCAN+rVV10, each defect's best at each charge that it held. A relaxation stops, often at its first step in the second functional, once it is predicted to gain under 4 meV more in the first or 8 meV in the second, and that gain is counted. One that runs out of steps may have up to 50 meV left. The size correction (after Kumagai and Oba) uses a static permittivity of 16 to 21 by axis.", "Aligned by the mean electrostatic potential, HSE06's valence-band top lies 0.24 eV below r²SCAN+rVV10's, and its conduction-band bottom 0.19 eV above r²SCAN+rVV10's, whose gap is 0.82 eV with the supercell's settings. These values leave out spin–orbit coupling, which hardly changes the ground state's gap. The chemical potentials are bounded by the crystal's competing phases, calculated in our DFT code with r²SCAN+rVV10 at 0 K. Any lower form of its own formula is ignored.", "With r²SCAN+rVV10, VASP also relaxed the defects that come within 0.2 eV of setting a limit in a larger supercell, of 120 atoms whose images lie 14.4 Å apart, and corrected them likewise. That changed their energies by −0.03 eV for interstitial Sn (3+, spin 1/2), −0.01 eV for Sn on S (4+), +0.04 eV for interstitial Sn (2+), −0.08 eV for interstitial Sn (4+), +0.07 eV for Sn on S (3+, spin 1/2), −0.06 eV for the Sn vacancy (2−), −0.11 eV for the Sn vacancy (4−) and −0.32 eV for the S vacancy (4−). The results include those changes, while the structures and the other defects' energies are the first cell's. The first cell alone gave a p-type limit of −0.07 eV and an n-type limit of −0.10 eV. In our tests, doubling the cell once more moved such defects' pinning levels by 0.03 eV on average, either way, and by 0.16 at most.", "p-type limit: −0.06 eV, counted from the valence-band top into the gap, and so inside the band. Only with the Fermi level there would interstitial Sn (3+, spin 1/2) cost nothing. By HSE06's edges that is too near the edge to tell whether p-type doping is hindered. This is in the growth that favours p-type doping most, with chemical potentials, counted from the elements at 0 K, of −0.53 eV for Sn and −0.51 eV for S, in equilibrium with solid SnS₂ from the Materials Project.", "In that growth, with the Fermi level at the valence-band top, the formation energies, in the order in which the donors would pin it, are 0.19 eV for interstitial Sn (3+, spin 1/2), 0.45 eV for Sn on S (4+), 0.32 eV for interstitial Sn (2+), 0.66 eV for interstitial Sn (4+), 0.63 eV for Sn on S (3+, spin 1/2), 0.64 eV for the S vacancy (2+), 0.76 eV for Sn on S (2+), 2.03 eV for interstitial S (4+), 1.15 eV for interstitial S (2+), 2.27 eV for S on Sn (2+), 1.66 eV for interstitial S (+, spin 1/2), 3.69 eV for the Sn vacancy (2+) and 3.18 eV for the Sn vacancy (+, spin 1/2). Where a defect costs more at a greater charge, by these energies it never takes that charge with the Fermi level in the gap. Interstitial Sn (3+, spin 1/2) has 5 S at 2.59 to 2.97 Å and 1 Sn at 2.86 Å, and one Sn atom has moved 0.8 Å away from it.", "n-type limit: −0.08 eV, counted from the conduction-band bottom into the gap, and so inside the band. Only with the Fermi level there would the Sn vacancy (2−) cost nothing. By HSE06's edges that is too near the edge to tell whether n-type doping is hindered. This is in the growth that favours n-type doping most, with chemical potentials, counted from the elements at 0 K, of −0.52 eV for Sn and −0.53 eV for S, in equilibrium with solid SnS from the Materials Project.", "In that growth, with the Fermi level at the conduction-band bottom, the formation energies, in the order in which the acceptors would pin it, are 0.15 eV for the Sn vacancy (2−), 0.59 eV for the Sn vacancy (4−), 0.76 eV for the S vacancy (4−), 0.97 eV for the Sn vacancy (3−, spin 1/2), 1.04 eV for the S vacancy (3−, spin 1/2), 0.84 eV for the S vacancy (2−), 2.13 eV for S on Sn (4−), 2.48 eV for interstitial S (4−), 3.13 eV for interstitial S (5−, spin 1/2), 1.33 eV for S on Sn (2−), 1.34 eV for Sn on S (2−), 2.85 eV for interstitial Sn (4−), 1.69 eV for interstitial S (2−), 3.30 eV for interstitial Sn (3−, spin 1/2), 1.22 eV for the S vacancy (−, spin 1/2), 1.27 eV for the Sn vacancy (−, spin 1/2), 2.88 eV for interstitial Sn (2−), 1.79 eV for S on Sn (−, spin 1/2) and 1.95 eV for Sn on S (−, spin 1/2). Where a defect costs more at a greater charge, by these energies it never takes that charge with the Fermi level in the gap. Around the Sn vacancy (2−), its 4 nearest S (at first 2.64 to 3.17 Å away) move by up to 0.3 Å outwards.", "The Sn vacancy (4+), the Sn vacancy (3+), the S vacancy (4+), the S vacancy (+), the S vacancy (3+), interstitial S (3+), Sn on S (6+), Sn on S (5+), S on Sn (4+), S on Sn (+) and S on Sn (3+) are left out, since each doesn't hold that charge here, and takes electrons from the valence band or from distant atoms. Interstitial Sn (−), interstitial S (−), interstitial S (3−), Sn on S (4−), Sn on S (3−), S on Sn (6−), S on Sn (3−) and S on Sn (5−) are left out, since each doesn't hold that charge here, and gives electrons to the conduction band or to distant atoms. Whether a defect holds a charge was tested only in PBEsol or r²SCAN, so a state that is left out might be held with the Fermi level between r²SCAN's band edge and HSE06's. Both limits lie beyond r²SCAN's own band edges, so such a state could pin the Fermi level sooner. A hole or an electron in a wide orbital that is made of a band's own states is taken to move with that band's edge from r²SCAN to HSE06. The formation energies above include that change, which is 0.95 eV for the Sn vacancy (2+), 0.47 eV for the Sn vacancy (+, spin 1/2), 0.47 eV for interstitial Sn (4+), 0.24 eV for interstitial S (+, spin 1/2), 0.24 eV for the Sn vacancy (−, spin 1/2), 0.76 eV for interstitial Sn (2−), 0.38 eV for interstitial Sn (4−), 0.95 eV for interstitial Sn (3−, spin 1/2), 0.38 eV for interstitial S (4−), 0.57 eV for interstitial S (5−, spin 1/2) and 0.38 eV for S on Sn (4−).", "The remaining notes are on the crystal's structure and ground state.", "At its size, the gap in r²SCAN+rVV10 is typically 20 to 40% too narrow, by our tests, and can be under half the real one."]}, "run_times": {"this_property": ["Our DFT code, r²SCAN single point, 2 runs (20 atoms): 13 s (20 k-points) and 23 s (84 k-points) on 4 vCPUs (AMD EPYC).", "Our DFT code, r²SCAN single point with band energies, 3 runs (20 atoms, 48 k-points): from 8 s (bands at 18 k-points) to 13 s (bands at 75 k-points) on 16 vCPUs (AMD EPYC), summing to 31 s.", "Our DFT code, r²SCAN single point with band energies, 2 runs (20 atoms): 23 s (48 k-points, bands at 5 k-points) and 55 s (42 k-points, bands at 4 k-points) on 4 vCPUs (AMD EPYC).", "Our DFT code, HSE06 single point with band energies (20 atoms, 32 k-points, bands at 6 k-points): 1.7 min on 32 vCPUs (AMD EPYC).", "Our DFT code, r²SCAN DFPT Γ-point phonons, permittivity and Born charges with their ground state (20 atoms, 48 k-points, further k-points of its own for the field's response): 94 s on 16 vCPUs (AMD EPYC).", "pydefect, finite-size charge corrections, 258 runs: 2 to 4 s each on 4 vCPUs, summing to 8.9 min.", "Its runs, timed or not, include those on the perfect crystal, and any on an element, but not those behind its hull of competing phases."]}}